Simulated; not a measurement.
{"formula": "KCa(CO3)F", "space_group": "P-6m2", "property": "effective masses", "method": {"name": "r²SCAN without spin–orbit coupling or phonons, as the bare bands' conductivity masses, averaged over each edge's carriers at 300 K", "program": "The DFT code and BoltzTraP2 26.3.1", "known_error": "In our tests against HSE06 with spin–orbit coupling, r²SCAN's mean masses were 8% off for the electrons of 12 semiconductors and 13% off for the holes of nine, which were mostly too light."}, "notes": ["A carrier's mass is the harmonic mean over directions.", "The distance to the next band is the least at one k-point, among the states within 0.1 eV of the edge.", "Values are capped at 50 mₑ. A heavier mass is only rough, and the interpolation's noise can make it far too light.", "The remaining notes are on the crystal's structure and ground state.", "The gap in r²SCAN is typically 20 to 30% too narrow, by our tests."], "values": {"electron_mass_mₑ": 0.62, "electron_masses_by_direction_mₑ": {"in the ab plane": 0.66, "along c": 0.55}, "electron_density_of_states_mass_mₑ": 0.62, "effective_density_of_conduction_states_at_300_K_per_cm3": 1.2e+19, "conduction_bottom_at": "Γ", "distance_to_the_next_conduction_band_eV": 1.53, "hole_mass_mₑ": 1.6, "hole_masses_by_direction_mₑ": {"in the ab plane": 1.1, "along c": "over 50"}, "hole_density_of_states_mass_mₑ": 4.4, "effective_density_of_valence_states_at_300_K_per_cm3": 2.3e+20, "valence_top_at": "A", "distance_to_the_next_valence_band_eV": 1.33}, "structure": {"cell": {"a": 5.079, "c": 4.457}, "sites": [["K", "1a", 0, 0, 0], ["Ca", "1d", "1/3", "2/3", 0.5], ["C", "1f", "2/3", "1/3", 0.5], ["O", "3k", 0.8127, 0.1873, 0.5], ["F", "1c", "1/3", "2/3", 0]], "relaxed_in": "r²SCAN", "starting_structure": "a measured one from the Crystallography Open Database"}, "ground_state": {"method": "r²SCAN", "program": "dft", "energy_above_hull_meV_per_atom": 0, "magnetic_order": "none"}, "notes_on_the_results": {"notes": ["The valence band comes within 0.02 eV of its top at Γ too.", "Holes, whose edge lies at A: 1.07 mₑ in the ab plane and 5400 along c, with a harmonic mean of 1.60. Their band comes within 0.02 eV of that edge at Γ, where the gap counts as direct. Their density-of-states mass, with all bands and valleys, is 4.39 mₑ. At the edge's own wavevector, the next band lies 1.43 eV lower. Among the states within 0.1 eV of the edge, that vertical distance falls to about 1.33 eV."]}, "run_times": {"this_property": ["r²SCAN single point with band energies, 5 runs (7 atoms, 5×5×5 k-mesh): from 7 s (bands at 50 k-points) to 12 s (bands at 320 k-points) on 4 vCPUs (AMD EPYC), summing to 45 s.", "BoltzTraP2, band interpolation and Boltzmann transport (7 atoms, 2 bands, 214 irreducible k-points): 6 s on 4 vCPUs (AMD EPYC).", "Together these used 3.4 vCPU-minutes."]}}